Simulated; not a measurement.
{"formula": "KTlSiSe3", "space_group": "C2/m", "property": "relaxed structure and formation energy", "method": {"name": "r²SCAN+rVV10", "program": "our DFT code", "known_error": "On compounds with a large volume per atom in our tests, it missed measured formation enthalpies by 0.06 eV per atom and volumes by 1.7% on average. Its competing phases and elements may have used any of our builds. Put on one zero, their energies agreed within 0.13 meV per atom in nine of ten, but about one magnetic run in fifty ended in another state."}, "notes": ["A learned potential took the relaxation's first steps, and DFT finished it. No distortion of lower symmetry was looked for, except any that an order of spins or orbitals brings, so the crystal may be unstable against one.", "The values with spin–orbit coupling rest on a further run, with no atom moved. All the others leave it out. In our tests on six compounds, our DFT code and VASP differed by 0.01 eV per atom on average in the coupling's effect on the formation energy.", "The hull is built from a list of measured and predicted phases of these elements, in the same method. Most of those were relaxed by a learned potential and then loosely by DFT, which in a few left the potential's cell as it was.", "Without spin–orbit coupling, which lowers free atoms of Tl, Pb, Bi and Po, the cohesive energy is too high.", "A label such as Se1 counts that element's sites, in the structure's order.", "The formation energy is relative to bcc K, hcp Tl, diamond Si and trigonal Se.", "Our list of phases has no other structure of this formula, so none was compared.", "The gap in r²SCAN+rVV10 is typically 20 to 30% too narrow, by our tests."], "structure": {"cell": {"a": 12.955, "b": 6.852, "c": 9.468, "beta": 122.67}, "sites": [["K", "4i", 0.201, 0, 0.8254], ["Tl", "4i", 0.3944, 0, 0.6051], ["Si", "4i", 0.1137, 0, 0.1837], ["Se", "4g", 0, 0.2524, 0], ["Se", "4i", 0.1038, 0, 0.4112], ["Se", "4i", 0.3036, 0, 0.2334]], "relaxed_in": "r²SCAN+rVV10", "before_relaxation": {"source": "a calculated one, made by putting other elements into a structure from the Materials Project or the Crystallography Open Database and relaxing it with the learned potential PET-OMat", "space_group": "C2/m", "cell": {"a": 13.655, "b": 7.028, "c": 9.881, "beta": 124.5}, "sites": [["K", "4i", 0.1911, 0, 0.8205], ["Tl", "4i", 0.394, 0, 0.5985], ["Si", "4i", 0.1145, 0, 0.1791], ["Se", "4g", 0, 0.2492, 0], ["Se", "4i", 0.112, 0, 0.4052], ["Se", "4i", 0.2974, 0, 0.2281]]}}, "values": {"formation_energy_eV_per_atom": -0.842, "energy_above_hull_meV_per_atom": 0, "cohesive_energy_eV_per_atom": 3.54, "band_gap_eV": 2.04, "gap_is_direct": false, "least_direct_gap_eV": 2.35, "density_g_per_cm3": 4.77, "volume_Å3_per_atom": 29.48, "magnetic_order": "none", "formation_energy_with_spin_orbit_eV_per_atom": -0.818, "band_gap_with_spin_orbit_eV": 1.99, "least_direct_gap_with_spin_orbit_eV": 2.3, "dimensions_of_bonding": 3, "is_polar": false, "nearest_neighbours_Å": {"Si–Se": 2.23, "Tl–Se": 3.05, "K–Se": 3.33}, "neighbours": {"K": "7 Se at 3.33 to 3.70 Å [2 more Se at 4.14 Å]", "Tl": "7 Se at 3.05 to 3.63 Å", "Si": "4 Se (1 at 2.23, 1 at 2.24 and 2 at 2.33 Å) [SiSe₄ tetrahedron, angles 96 to 115°]", "Se1": "2 Si at 2.33 Å (84° apart), 2 Tl at 3.63 Å and 2 K at 3.70 Å", "Se2": "1 Si at 2.23 Å, 3 Tl (1 at 3.18 and 2 at 3.43 Å) and 2 K at 3.33 and 3.41 Å", "Se3": "1 Si at 2.24 Å, 2 Tl at 3.05 and 3.34 Å and 3 K (1 at 3.34 and 2 at 3.47 Å)"}, "shortest_distances_of_other_pairs_Å": {"Si–Si": 3.12, "Tl–Si": 3.67}, "lowest_mixture_of_other_formulas": [{"formula": "K2SiSe3", "space_group": "P-1", "share_of_atoms": 0.5, "formation_energy_eV_per_atom": -1.129, "structure_is_by_analogy": true}, {"formula": "Tl2SiSe3", "space_group": "P-1", "share_of_atoms": 0.5, "formation_energy_eV_per_atom": -0.548, "structure_is_from": "the Materials Project"}], "energy_above_that_mixture_meV_per_atom": -3}, "notes_on_the_results": {"notes": ["Through its 7 Se, Tl shares edges with 4 Tl and 3 Si, and corners with 2 Tl and 3 Si. Through its 4 Se, Si shares edges with 3 Tl and 1 Si, and corners with 3 Tl. That count leaves out K.", "No moments survive from a start with parallel spins.", "The band gap is indirect, from a point near k = (0.48, 0.47, −0.07) to a point near k = (0.04, 0, −0.34). The least direct gap lies at the zone-boundary point k = (0, 0, 0.5). Here k is in the reciprocal axes of the conventional cell."]}, "run_times": {"relaxation_and_ground_state": ["The learned potential PET-MAD, first guess at the structure, which DFT may not use (12 atoms): 22 s on 4 vCPUs (AMD EPYC).", "Our DFT code, r²SCAN+rVV10 single point, 3 runs (12 atoms): from 7 s (18 k-points) to 41 s (30 k-points, spin-polarised) on 4 vCPUs, summing to 72 s.", "Our DFT code, r²SCAN+rVV10 relaxation (12 atoms, 30 k-points, 7 steps): 27 s on 4 vCPUs (Intel Xeon Platinum 8375C).", "Our DFT code, r²SCAN+rVV10 single point with band energies, 2 runs (12 atoms, 30 k-points): 5 s (bands at 26 k-points) and 12 s (bands at 76 k-points) on 16 vCPUs (AMD EPYC).", "Our DFT code, r²SCAN+rVV10 single point with band energies (12 atoms, 30 k-points, bands at 24 k-points): 14 s on 4 vCPUs (AMD EPYC).", "Our DFT code, r²SCAN+rVV10+SOC single point with band energies (12 atoms, 18 k-points, bands at 13 k-points): 13 s on 16 vCPUs (Intel Xeon).", "Together these used 17 vCPU-minutes."]}}